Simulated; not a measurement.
{"formula": "Cs4SnBr6", "space_group": "R-3c", "property": "lattice thermal conductivity", "of": {"temperature_K": 300}, "method": {"name": "the phonons' Boltzmann equation with three-phonon, four-phonon and isotope scattering, and wave-like tunnelling between branches, on forces from r²SCAN+rVV10", "program": "The DFT code, phono3py 4.13 and FourPhonon 1.3, with our own scripts for the force constants", "known_error": "In our tests near 300 K, some in PBEsol, crystals that were too anharmonic for this method or had imaginary modes came out at 0.3 to 4 times the measured value."}, "notes": ["The crystal is taken as perfectly ordered, and any mixing of its elements on one kind of site, as in a solid solution, would usually lower the conductivity, and greatly if their masses differ widely.", "An element's sites are numbered in the order in which the structure lists them.", "Wavevectors q are in the reciprocal axes of the conventional cell.", "The values leave out spin–orbit coupling.", "The remaining notes are on the crystal's structure and ground state.", "The gap of a halide in r²SCAN+rVV10 is typically 25 to 35% too narrow, by our tests."], "caution": "Some of these results are doubtful; see the notes after them.", "values": {"conductivity_W_per_m_K": null}, "structure": {"cell": {"a": 13.548, "c": 17.217}, "sites": [["Cs", "6a", 0, 0, 0.25], ["Cs", "18e", 0.3761, 0, 0.25], ["Sn", "6b", 0, 0, 0], ["Br", "36f", 0.0288, 0.193, 0.3992]], "relaxed_in": "r²SCAN+rVV10", "starting_structure": "a calculated one from the Materials Cloud three-dimensional crystals database, as copied in the data set Massive Atomic Diversity"}, "ground_state": {"method": "r²SCAN+rVV10", "program": "dft", "energy_above_hull_meV_per_atom": 0, "magnetic_order": "none"}, "notes_on_the_results": {"notes": ["The conductivity isn't settled, since in displacements as large as thermal motion's at 300 K the cubic forces are 33.7% of the harmonic ones, and we trust force constants of the lattice at rest only up to 30%. The fitted force constants give no imaginary phonon.", "Its phonons' widths are on average 8.4% of their frequencies, where we trust this perturbation theory only up to 8%. The solution itself came to 0.29 W/(m K), as a mean over directions. That and the figures below may be far off, and count as no values. In our tests, crystals that were too anharmonic mostly came out at 0.4 to 0.9 times their measured conductivities, but CuI at 4 times. The force constants were fitted to the forces in 64 randomly displaced supercells, with Born charges found by perturbation theory with r²SCAN.", "By direction, the solution came to 0.27 W/(m K) in the plane of a and b, and 0.34 along c.", "The heat capacity is 0.99 MJ/(m³ K). In displacements as large as classical thermal motion's, the cubic forces are 34% of the harmonic ones. The strongest bonds set that figure, which says little of a loosely held atom. Over all the modes, most of which carry little heat, the phonons' widths are on average 8.4% of their frequencies. Four-phonon collisions make 14% of the scattering of those that carry the heat.", "Half of the heat is carried by phonons below 21 cm⁻¹, and nine tenths below 75, in a spectrum that reaches 140. Half is carried by free paths of over 4.7 nm, in modes that hold 1.2% of the heat capacity. Half is carried by phonons that are faster than 1.1 km/s, and half by those that live longer than 4.0 ps. These medians follow whichever modes still carry the heat, so more scattering can raise them.", "By frequency, in steps of 20 cm⁻¹ from zero, the shares of the heat are 48, 30, 10, 3, 3 and 5%, with 2% above 120. By branch, counted from the lowest at each wavevector, the first 6 carry 19, 17, 20, 5, 9 and 2%, and the other 60 together 29%.", "These are the 8 modes with the largest shares of the heat on this mesh of 375 wavevectors, each with its number of equivalent wavevectors, its frequency, speed and lifetime, and their joint share: branch 3 at q = (1/5, 0, 0), ×6, 13 cm⁻¹, 2.2 km/s, 11 ps, 5.2%; branch 3 at q = (1/5, 0, 1/5), ×6, 17 cm⁻¹, 2.3 km/s, 8.2 ps, 3.5%; branch 3 at q = (0, 0, 1/5), ×2, 10 cm⁻¹, 2.6 km/s, 24 ps, 3.5%; branch 1 at q = (1/5, 0, 0), ×6, 7 cm⁻¹, 1.2 km/s, 19 ps, 2.8%; branch 2 at q = (1/5, 0, 0), ×6, 9 cm⁻¹, 1.5 km/s, 12 ps, 2.7%; branch 3 at q = (0, 1/5, 1/5), ×6, 17 cm⁻¹, 2.2 km/s, 6.7 ps, 2.5%; branch 1 at q = (1/5, 0, 1/5), ×6, 9 cm⁻¹, 1.3 km/s, 16 ps, 2.1%; branch 1 at q = (0, 1/5, 1/5), ×6, 9 cm⁻¹, 1.2 km/s, 17 ps, 2.0%. The modes nearest Γ also stand for the longer waves that the mesh misses, so their shares, and those of the lowest frequencies, depend on the mesh.", "It would be 9% higher without four-phonon scattering, the same with one isotope of each element, and the same by relaxation times. Tunnelling between modes gives 50% of it, or 0.15 W/(m K), which is left out of the shares of the heat above. Our own correction for the longest sound waves, which phono3py's mesh samples poorly, gives 6% of the conductivity. In grains of 100 nm, whose walls scatter every phonon, it is 0.28 W/(m K), or 97% as much. That includes 0.15 W/(m K) of tunnelling, which was calculated again with the walls' scattering added to the modes' widths. Of the heat in those grains, tunnelling aside, half is carried below 22 cm⁻¹ and nine tenths below 80, and the lowest three branches carry 52%. With tunnelling, the conductivity within such a grain is 0.26 W/(m K) along a, 0.26 along b and 0.33 along c. Tunnelling isn't calculated again for the mean values without four-phonon scattering and with one isotope of each element, but is held at 0.15 W/(m K).", "By the fitted force constants, the lowest optical mode at Γ is 19 cm⁻¹, with 67% of its kinetic energy on Cs (49% on Cs1 and 19% on Cs2) and 33% on Br; and the lowest mode of the waves that double the cell, at q = (1/2, 0, 1/2), is 19 cm⁻¹, with 57% of its kinetic energy on Cs (31% on Cs2 and 26% on Cs1) and 36% on Br. Under 40 cm⁻¹ the fit can be off by tens of cm⁻¹, and can hide a weak instability. A mode can be low because its atoms are heavy, so these shares needn't show which atom is held most loosely.", "At 300 K its phonons are strongly damped. Heat then also shifts their frequencies, which is left out, and can change the value by a third or more.", "A separate calculation of its harmonic spectrum, by frozen waves, found no imaginary mode at its own wavevectors."]}, "run_times": {"this_property": ["Drawing of randomly displaced supercells: 2 s on 4 vCPUs (AMD EPYC).", "r²SCAN+rVV10 single point, 68 runs: from 8 s (66 atoms, 1 k-point) to 45 s (110 atoms, 4 k-points) on 16 vCPUs (AMD EPYC), summing to 21 min.", "r²SCAN DFPT permittivity and Born charges with their ground state (22 atoms, 3×3×3 k-mesh, further k-points of its own for the field's response): 28 s on 16 vCPUs (AMD EPYC).", "phono3py and FourPhonon, phonon Boltzmann transport with three-phonon scattering and randomly sampled four-phonon processes, after a fit of force constants to given forces (22 atoms, 375 three-phonon q-points): 5.0 min on 16 vCPUs (AMD EPYC).", "Together these used 6.9 vCPU-hours."]}}